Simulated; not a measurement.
{"property": "how strain changes a hop's barrier", "host": "wurtzite AlN", "formula": "AlN", "defect": "an interstitial S", "symbol": "S_i", "method": "Plane-wave PAW DFT, in a supercell of 160 sites with one k-point away from Γ, Gaussian smearing of 0.01 eV and no symmetry, at 0 K and without vibrations, dispersion or spin–orbit coupling. The starts are the lowest form and the highest saddle of the lowest path for long-range travel that a search with elastic bands had found in r²SCAN, without strain and with an older build. r²SCAN relaxed the atoms to 0.005 eV/Å without strain, and to 0.01 at each strain of the series. The saddle, to twice those forces, came from a minimum-mode search that tested its curvature and order once but not its ends, and was mostly followed by relaxations across that mode and our own Newton steps along it. HSE06 and PBEsol each moved the atoms again, without strain. Each method has its own lattice and elastic constants, and its cutoff's middle is 570 eV in r²SCAN, 510 eV in HSE06 and 510 eV in PBEsol. Each relaxed cell was searched for lower electronic states. A strained one starts from the unstrained structure and magnetic order, so another form may come lower under strain. Dipoles come from the stress less the perfect supercell's, averaged over the defect's own symmetry.", "known_error": "This kind missed its check against measurements. The main methods missed five measured migration volumes, all small, by 93% of their mean size on average. Only one was in a host with a gap, germanium, where r²SCAN has the right sign but over twice the size. No saddle's anisotropy was checked. A migration volume can depend on the supercell's size, mostly in oxides and Ge. In r²SCAN a larger supercell changed 13 of 77 migration volumes by over 10% and 0.5 Å³, with a median of 19% among those. Ten of them were among the 32 in oxides, and two among the five in Ge.", "definitions": "Strain and stress are positive in tension. The conventional cell's a lies along x and its b in the plane of x and y, and tensors are listed as xx, yy, zz, yz, xz and xy. The elastic dipole is minus the formation energy's slope in the strain, with the atoms' chemical potentials fixed. The relaxation volume is that energy's slope in the pressure, where 1 Å³ is 6.24 meV/GPa. It's the crystal's change of volume at a fixed number of sites. An atom's listed neighbours are only its nearest, and may leave out bonds that are over about a tenth longer. The barrier is the saddle's energy over the lowest form's, which needn't lie beside it, and leaves out the defect's formation. The migration dipole is the saddle's less the mean over the lowest form's orientations, and a positive migration volume means that pressure raises the barrier. Under biaxial strain the crystal is a film on the named plane with a free face, and under uniaxial stress a bar along the named direction with free sides, both by linear elasticity. Slopes are for the printed orientation under each equivalent plane or direction. The series takes at each sign the one that lowers the energy most, as if the defect could turn, and does so for the form and the saddle separately, so it gives the easiest copy of this hop, which needn't be enough for long-range travel. The barrier's slopes hold only while a strain splits the lowest form's orientations by less than kT.", "notes": ["This charge needn't be the stable one at a given Fermi level.", "The series changes the barrier by more than the margin at which the search met another saddle on this path and another form. No such rival was strained, so at the larger strains this needn't be the barrier to travel.", "At a biaxial strain of -2% in r²SCAN, the lowest form may have changed its form, as an atom moved 0.49 Å and its energy is 94 meV lower than the stresses account for."], "host_crystal": {"space_group": "P6_3mc", "a_b_c_Å": {"r²SCAN": [3.107, 3.107, 4.979], "HSE06": [3.105, 3.105, 4.968], "PBEsol": [3.113, 3.113, 4.982]}, "volume_per_atom_Å3": {"r²SCAN": 10.41, "HSE06": 10.37, "PBEsol": 10.45}, "bulk_modulus_GPa": {"r²SCAN": 210, "HSE06": 212, "PBEsol": 200}, "elastic_constants_in_r²SCAN_GPa": {"C11": 407, "C12": 137, "C13": 105, "C33": 383, "C44": 123, "C66": 135}, "band_gap_eV": {"r²SCAN": 4.91, "HSE06": 5.62, "PBEsol": 4.11}, "gap_under_pressure_meV_per_GPa": {"r²SCAN": 42.1, "HSE06": 43.7, "PBEsol": 41.2}}, "saddle": {"charge": 0, "net_spin_μB": 0, "structure_in_r²SCAN": {"point_group_within_0.1_Å": "m", "in_words": "One S lies between the sites, with 1 N at 1.75 Å, 1 Al at 2.04 Å and 3 Al at 2.25 to 2.39 Å. One Al lies between the sites, with 2 N at 1.78 Å and 1 S at 2.04 Å. A site of Al, which in the perfect crystal has 4 neighbours at a mean 1.89 Å, is empty, with 3 N at 2.17 to 2.23 Å and 1 N at 2.51 Å from its middle. The host's other largest moves are N by 0.62 Å, N by 0.34 Å, N by 0.32 Å and N by 0.30 Å.", "nearest_atoms_Å": ["Al 0.73 0.43 -0.46", "S -0.84 -0.50 0.42", "N -1.93 -1.13 -0.80", "N 0.23 2.13 -0.68", "N 1.93 -0.86 -0.68", "N 0.20 0.12 2.27", "Al -1.46 -0.84 2.56", "Al -3.12 0.06 0.07", "Al -1.52 -2.76 0.07"]}, "Bader_charges_and_volumes_in_r²SCAN": "S -0.77 e and 16.9 Å³; Al +2.45 e and 4.0 Å³", "elastic_dipole_eV": {"r²SCAN": [32.6, 25.5, 20.2, -1.5, -2.6, 6.1], "HSE06": [32.6, 25.5, 19.6, -1.4, -2.5, 6.1], "PBEsol": [30.2, 23.8, 19.1, -1.5, -2.5, 5.5]}, "relaxation_volume_Å3": {"r²SCAN": 19.7, "HSE06": 19.3, "PBEsol": 19.2}}, "hop": {"largest_moves_between_its_ends": "S by (-0.7, -0.4, -1.2) Å and Al by (0.7, 0.4, 0.9) Å", "barrier_eV": {"r²SCAN": 1.34, "HSE06": 1.38, "PBEsol": 1.19}, "migration_dipole_eV": {"r²SCAN": [5.8, -1.2, -1.4, -1.5, -2.6, 6.1], "HSE06": [6.0, -1.1, -1.8, -1.4, -2.5, 6.1], "PBEsol": [5.5, -0.9, -1.2, -1.5, -2.5, 5.5]}, "migration_volume_Å3": {"r²SCAN": 0.7, "HSE06": 0.6, "PBEsol": 0.8}, "slopes_of_the_barrier": {"meV_per_%_of_biaxial_strain": {"(0 0 1)": {"r²SCAN": -54, "HSE06": -59, "PBEsol": -54}}, "meV_per_%_of_strain_under_uniaxial_stress": {"[1 0 0], [1 1 0]": {"r²SCAN": -65, "HSE06": -66, "PBEsol": -60}, "[0 1 0]": {"r²SCAN": 72, "HSE06": 70, "PBEsol": 64}}}, "classical_rates_with_an_assumed_prefactor_of_1e13_per_s": {"at_400_°C": {"log10_of_hops_per_s": {"r²SCAN": 2.9, "HSE06": 2.7, "PBEsol": 4.1}, "factor_at_1_GPa_of_pressure": {"r²SCAN": 0.93, "HSE06": 0.93, "PBEsol": 0.92}, "range_of_the_methods_in_decades": 1.4}, "at_1000_°C": {"log10_of_hops_per_s": {"r²SCAN": 7.7, "HSE06": 7.5, "PBEsol": 8.3}, "factor_at_1_GPa_of_pressure": {"r²SCAN": 0.96, "HSE06": 0.96, "PBEsol": 0.96}, "range_of_the_methods_in_decades": 0.8}}}, "agreement_of_the_methods": "Each of the defect's volumes and slopes has 3 methods. Of the 6 that aren't close to zero, they agree on every sign, and their range is a median 9% of the largest size.", "series_in_r²SCAN": {"hydrostatic_pressure": {"volume_change_%": [-1.5, 0.0, 1.5], "pressure_GPa": [3.24, 0.0, -3.05], "saddle": {"change_in_formation_energy_meV": [391, 0, -382], "mean_distance_from_S_to_its_1_nearest_N_Å": [1.748, 1.752, 1.756]}, "barrier_eV": [1.357, 1.343, 1.329]}, "biaxial_strain_on_(0 0 1)": {"strain_%": [-2.0, -1.0, 0.0, 1.0, 2.0], "stress_GPa": [-10.58, -5.08, 0.0, 4.68, 8.97], "volume_change_per_unit_strain": 1.45, "saddle": {"change_in_formation_energy_meV": [914, 465, 0, -474, -950], "mean_distance_from_S_to_its_1_nearest_N_Å": [1.773, 1.763, 1.752, 1.744, 1.738]}, "barrier_eV": [1.679, 1.402, 1.343, 1.291, 1.243]}, "uniaxial_stress_along_[1 0 0]_unless_another_is_named": {"strain_%": [-1.0, 0.0, 1.0], "stress_GPa": [-3.56, 0.0, 3.39], "volume_change_per_unit_strain": 0.52, "saddle": {"direction": ["[0 1 0]", null, "[1 0 0]"], "change_in_formation_energy_meV": [73, 0, -218], "mean_distance_from_S_to_its_1_nearest_N_Å": [1.755, 1.752, 1.748]}, "barrier_eV": [1.335, 1.343, 1.309]}}, "run_times": ["r²SCAN relaxation and search for lower states of the perfect supercell, in the DFT code (160 atoms): 79 s on 8 vCPUs (AMD EPYC).", "r²SCAN relaxation and search for lower states, in the DFT code, 2 runs (161 atoms): 86 to 156 s each on 8 vCPUs (AMD EPYC, Intel Xeon).", "r²SCAN relaxations and searches for lower states under strain of the perfect supercell, in the DFT code, 5 runs (160 atoms): 119 to 241 s each on 8 vCPUs (AMD EPYC).", "r²SCAN relaxations and searches for lower states under strain, in the DFT code (161 atoms): 953 s on 8 vCPUs (Intel Xeon).", "r²SCAN saddle search and search for lower states, in the DFT code (161 atoms): 277 s on 8 vCPUs (AMD EPYC).", "r²SCAN saddle searches and searches for lower states under strain, in the DFT code (161 atoms): 1,316 s on 8 vCPUs (Intel Xeon).", "HSE06 relaxation and search for lower states of the perfect supercell, in the DFT code (160 atoms): 27 s on one H200.", "HSE06 relaxation and search for lower states, in the DFT code (161 atoms): 20 s on one H200.", "HSE06 saddle search and search for lower states, in the DFT code (161 atoms): 27 s on one H200.", "PBEsol relaxation and search for lower states of the perfect supercell, in the DFT code (160 atoms): 36 s on 8 vCPUs (AMD EPYC).", "PBEsol relaxation and search for lower states, in the DFT code (161 atoms): 53 s on 8 vCPUs (AMD EPYC).", "PBEsol saddle search and search for lower states, in the DFT code (161 atoms): 174 s on 8 vCPUs (Intel Xeon)."]}